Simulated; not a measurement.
{"material": "amorphous Hf₄₇La₂₉Ta₁₅Si₉ oxide", "family": "amorphous high-κ oxides", "design": {"base": "Hf", "second": "Si", "second_percent": 9, "third": "Ta", "third_percent": 15, "fourth": "La", "fourth_percent": 29, "nitrogen": 0}, "nominal_atomic_percent": {"Hf": 16.04, "La": 9.9, "O": 65.87, "Si": 3.07, "Ta": 5.12}, "method": "One cell of this glass, which learned potentials quenched from the melt and DFT then relaxed. One cell's values scatter about the glass's. Springs kept the hot anions from pairing. So fast a quench leaves more disorder than a real glass has, and the composition may really crystallise or unmix. VASP then calculated the cells in r²SCAN+rVV10 at one k-point, without spin. A cell counts as relaxed if no force is over 0.15 eV/Å. A learned potential proposes how the ions follow a strain or a field, and directions in which it slides are pinned. That can leave one cell's modulus a fifth too high. The moduli are Voigt's averages, an upper bound. Neighbours are counted within 1.32 times the cation's usual distance to its three nearest anions, and their means are over the cations. The mean bond length averages each kind of bond's median. The formation energy is from the elements' crystals and molecules, whose runs had their own cutoff and k-meshes, with no correction. The electrons' responses are plain r²SCAN's. The spectrum is of independent electrons on a finer mesh, with the empty bands raised by HSE06's shift. Tauc's line is fitted where α is 30,000 to 200,000 per cm, and no gap is given where it ends well below the cells' lowest transitions. The index is at 633 nm, from ε∞ in a finite field, with that spectrum's dispersion.", "check_against_measurements": {"summary": "Against measurements on dense films and bulk glasses of oxides and oxynitrides, this method's mean error, and its root-mean-square error in a change, were: density 1% low and 5% (45 cases); Young's modulus 18% low and 21% (29 cases); index 1% high and 3% (34 cases); dielectric constant κ 3% low and 37% (76 cases); Tauc gap 13% low and 23% (31 cases, and 1 with no value). Over amorphous materials of all sorts, they were 1% high and 2% for 50 bond lengths, and 1% high and 13% for 53 coordination numbers. No formation energy or thermal conductivity was compared.", "properties": {"density": {"bar": "met", "least_change_taken_as_resolved": "12%"}, "Young's modulus": {"bar": "missed, with an error in a change of 21% (23% among films), against a bar of 11% and 64% for predicting no change", "least_change_taken_as_resolved": "26%"}, "refractive index": {"bar": "missed, with an error in a change of 4.1% among films, against a bar of 3.5% and 19% for predicting no change", "least_change_taken_as_resolved": "7%"}, "dielectric constant κ": {"bar": "missed, with an error in a change of 37% (45% among films), against a bar of 15% and 90% for predicting no change", "least_change_taken_as_resolved": "57%"}, "Tauc gap": {"bar": "missed, with an error in a change of 23%, against a bar of 9% and 39% for predicting no change", "least_change_taken_as_resolved": "26%"}, "mean bond length": {"bar": "missed, with an error in a change of 2.7% among films, against a bar of 2% and 22% for predicting no change", "least_change_taken_as_resolved": "4%"}, "mean coordination number": {"bar": "missed, with an error in a change of 13% (15% among films), against a bar of 10% and 69% for predicting no change", "least_change_taken_as_resolved": "17%"}}}, "atoms_in_the_cell": {"Hf": 16, "La": 11, "O": 67, "Si": 3, "Ta": 5}, "density_g_per_cm3": 7.327, "youngs_modulus_gpa": 75.162, "mean_coordination": 6.171, "mean_bond_length_angstrom": 2.208, "formation_energy_ev_per_atom": -3.577, "static_dielectric_constant": 18.918, "refractive_index": 1.992, "tauc_gap_ev": 5.392, "bulk_modulus_gpa": 84.628, "shear_modulus_gpa": 27.797, "electronic_dielectric_constant": 3.856, "hse06_gap_between_levels_at_gamma_ev": 4.981, "failures": [], "structure_from_the_learned_potential": {"cubic_cell_side_angstrom": 11.371, "positions_angstrom": {"Hf": [[8.329, 2.262, 3.609], [3.638, 2.029, 8.811], [1.712, 7.661, 6.048], [0.594, 8.743, 9.231], [4.502, 3.848, 2.519], [7.514, 4.736, 1.522], [3.84, 5.183, 10.946], [9.884, 3.097, 0.043], [1.067, 4.664, 0.906], [6.336, 7.244, 10.628], [1.295, 2.692, 6.821], [4.015, 4.758, 5.519], [1.602, 10.787, 6.431], [3.487, 0.196, 0.827], [3.731, 1.652, 5.425], [7.669, 5.228, 6.479]], "La": [[11.365, 5.115, 8.957], [10.543, 4.773, 4.345], [0.591, 0.973, 10.105], [9.358, 2.067, 6.902], [6.173, 10.763, 9.755], [5.3, 8.347, 2.706], [6.517, 3.525, 9.594], [0.887, 1.773, 3.187], [9.815, 9.61, 4.65], [5.055, 7.952, 6.952], [9.276, 7.799, 0.635]], "O": [[6.492, 2.966, 2.475], [1.489, 0.366, 1.207], [9.474, 8.835, 7.019], [11.021, 8.485, 2.452], [5.742, 5.516, 6.046], [4.012, 9.849, 11.362], [2.056, 3.053, 4.982], [3.63, 3.228, 6.969], [2.992, 0.839, 10.347], [7.773, 8.366, 9.728], [8.653, 6.325, 4.99], [10.157, 2.128, 4.356], [6.643, 8.406, 0.863], [0.729, 10.458, 8.319], [4.041, 1.746, 2.264], [4.248, 7.245, 0.149], [2.339, 8.264, 9.944], [1.575, 2.832, 8.795], [0.578, 6.787, 4.495], [0.188, 9.839, 10.995], [5.491, 4.816, 0.968], [4.177, 3.494, 9.985], [11.032, 11.109, 3.124], [7.721, 3.632, 7.658], [0.587, 9.363, 5.409], [0.734, 7.289, 7.754], [2.942, 7.989, 4.099], [10.599, 5.023, 11.317], [4.937, 10.729, 2.425], [4.756, 3.084, 4.489], [6.692, 6.153, 3.045], [4.964, 8.511, 9.418], [9.365, 5.877, 7.729], [5.542, 1.443, 8.848], [5.925, 9.276, 4.93], [3.881, 5.349, 3.631], [8.182, 3.634, 5.076], [6.429, 10.016, 7.444], [0.532, 4.093, 2.765], [9.089, 3.481, 2.213], [0.583, 2.804, 0.329], [3.154, 6.328, 6.468], [11.083, 3.88, 6.718], [1.932, 9.375, 1.993], [7.888, 3.385, 11.361], [9.466, 10.074, 1.178], [7.164, 7.046, 7.496], [8.183, 11.354, 10.525], [9.1, 6.084, 2.421], [10.131, 2.731, 9.471], [10.169, 1.052, 0.506], [1.668, 6.52, 1.672], [5.524, 0.816, 0.335], [5.305, 0.706, 6.112], [2.377, 0.349, 4.714], [2.865, 9.191, 6.776], [7.901, 0.77, 1.74], [0.177, 1.075, 6.609], [8.45, 11.352, 5.86], [10.289, 7.605, 9.68], [8.15, 8.393, 3.39], [2.779, 0.927, 7.232], [7.782, 6.044, 11.349], [3.026, 4.095, 1.156], [6.818, 0.749, 3.971], [5.421, 5.709, 9.671], [1.908, 5.375, 10.45]], "Si": [[8.107, 6.8, 3.531], [3.77, 8.485, 10.558], [8.855, 0.091, 0.593]], "Ta": [[6.601, 10.83, 5.762], [1.457, 7.734, 2.986], [5.943, 0.952, 2.205], [0.228, 10.202, 1.558], [8.855, 7.659, 8.235]]}}, "structure_relaxed_by_dft": {"cubic_cell_side_angstrom": 11.346, "positions_angstrom": {"Hf": [[8.323, 2.257, 3.614], [3.648, 1.981, 8.789], [1.7, 7.65, 6.038], [0.576, 8.73, 9.215], [4.497, 3.872, 2.513], [7.512, 4.725, 1.518], [3.831, 5.14, 10.904], [9.878, 3.074, 0.066], [1.062, 4.685, 0.901], [6.316, 7.191, 10.598], [1.323, 2.692, 6.807], [3.995, 4.748, 5.508], [1.596, 10.772, 6.405], [3.489, 0.172, 0.839], [3.724, 1.651, 5.371], [7.64, 5.217, 6.465]], "La": [[11.32, 5.116, 8.93], [10.526, 4.77, 4.367], [0.6, 0.963, 10.075], [9.352, 2.08, 6.894], [6.151, 10.687, 9.751], [5.29, 8.343, 2.712], [6.511, 3.469, 9.603], [0.885, 1.81, 3.121], [9.785, 9.605, 4.62], [5.031, 7.928, 6.926], [9.246, 7.782, 0.603]], "O": [[6.489, 2.975, 2.489], [1.484, 0.358, 1.184], [9.466, 8.857, 7.014], [10.996, 8.477, 2.459], [5.721, 5.522, 6.017], [4.03, 9.799, 0.009], [2.07, 3.059, 4.955], [3.62, 3.217, 6.94], [2.999, 0.773, 10.3], [7.746, 8.343, 9.713], [8.63, 6.32, 4.98], [10.156, 2.146, 4.36], [6.639, 8.352, 0.857], [0.748, 10.446, 8.308], [4.018, 1.767, 2.263], [4.241, 7.194, 0.139], [2.308, 8.248, 9.948], [1.596, 2.805, 8.781], [0.578, 6.781, 4.489], [0.132, 9.804, 10.962], [5.493, 4.806, 0.947], [4.168, 3.441, 9.971], [10.978, 11.118, 3.108], [7.697, 3.636, 7.663], [0.577, 9.351, 5.381], [0.731, 7.276, 7.741], [2.955, 7.994, 4.093], [10.572, 5.004, 11.288], [4.898, 10.725, 2.418], [4.766, 3.095, 4.467], [6.658, 6.131, 3.047], [4.934, 8.464, 9.383], [9.339, 5.872, 7.697], [5.549, 1.403, 8.824], [5.872, 9.256, 4.929], [3.841, 5.354, 3.623], [8.172, 3.637, 5.079], [6.404, 9.997, 7.439], [0.541, 4.137, 2.769], [9.099, 3.472, 2.222], [0.583, 2.788, 0.418], [3.132, 6.314, 6.457], [11.092, 3.895, 6.708], [1.923, 9.368, 1.981], [7.887, 3.354, 0.016], [9.412, 10.043, 1.215], [7.147, 7.043, 7.47], [8.164, 11.305, 10.503], [9.066, 6.081, 2.406], [10.125, 2.696, 9.463], [10.164, 1.02, 0.512], [1.686, 6.528, 1.641], [5.512, 0.808, 0.335], [5.304, 0.732, 6.092], [2.35, 0.359, 4.672], [2.855, 9.179, 6.761], [7.886, 0.804, 1.733], [0.183, 1.08, 6.624], [8.435, 0.002, 5.852], [10.26, 7.562, 9.659], [8.096, 8.388, 3.399], [2.792, 0.922, 7.174], [7.778, 6.0, 11.293], [3.018, 4.098, 1.157], [6.826, 0.711, 3.951], [5.412, 5.657, 9.622], [1.898, 5.347, 10.403]], "Si": [[8.075, 6.79, 3.524], [3.753, 8.445, 10.541], [8.828, 0.085, 0.601]], "Ta": [[6.582, 10.81, 5.754], [1.466, 7.728, 2.977], [5.925, 0.982, 2.205], [0.206, 10.197, 1.548], [8.831, 7.657, 8.211]]}}, "run_times": ["melt and quench on the learned potential PET-MAD-S 1.6 (with VASP's single points, to correct its pressure), 6 runs (97 to 103 atoms): 11,035 to 12,779 s each on 4 vCPUs (AMD EPYC).", "r²SCAN+rVV10 relaxation in VASP, 6 runs (97 to 103 atoms): 516 to 8,503 s each on 16 vCPUs (AMD EPYC).", "r²SCAN response to a field in VASP, 4 runs (97 to 102 atoms): 1,934 to 3,884 s each on 16 vCPUs (AMD EPYC).", "r²SCAN+rVV10 force constants in VASP, 4 runs (97 to 102 atoms): 859 to 2,258 s each on 16 vCPUs (AMD EPYC).", "r²SCAN+rVV10 elastic constants in VASP, 6 runs (97 to 103 atoms): 1,133 to 2,687 s each on 16 vCPUs (AMD EPYC, Intel Xeon).", "HSE06 levels in VASP, 4 runs (97 to 102 atoms): 313 to 441 s each on 16 vCPUs (AMD EPYC, Intel Xeon).", "r²SCAN optical spectrum in VASP, 4 runs (97 to 102 atoms): 822 to 1,637 s each on 16 vCPUs (AMD EPYC)."]}